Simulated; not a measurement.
{"formula": "Ni5CuAl6", "space_group": "Cmmm", "property": "plasma frequency and Fermi velocity", "method": {"name": "r²SCAN", "program": "The DFT code and BoltzTraP2 26.3.1", "known_error": "In our tests on 28 metals, its plasma frequencies missed the measured ones by 13% in the median and were mostly too high, most of all in the magnets Fe and FeSn, at 1.7 and 2.6 times the measured."}, "notes": ["BoltzTraP2 interpolated the bands from 1632 irreducible k-points. The sums over the Fermi surface are at 300 K, without spin–orbit coupling. The plasma frequency is Drude's, unscreened. All electrons are taken to have one mean free path λ, which isn't calculated. Correlations that make electrons heavier are left out."], "values": {"plasma_frequency_eV": 6.22, "rms_fermi_velocity_1e5_m_per_s": 7.24, "resistivity_times_mean_free_path_1e-16_ohm_m2": 9.56, "lowest_plasma_frequency_eV": 5.91, "highest_plasma_frequency_eV": 6.39, "resistivity_times_mean_free_path_along_best_axis_1e-16_ohm_m2": 9.19, "resistivity_times_mean_free_path_along_worst_axis_1e-16_ohm_m2": 10.3}, "structure": {"cell": {"a": 4.066, "b": 12.213, "c": 5.754}, "sites": [["Ni", "2a", 0, 0, 0], ["Ni", "4i", 0, 0.3345, 0], ["Ni", "4j", 0, 0.3325, 0.5], ["Cu", "2d", 0, 0, 0.5], ["Al", "4l", 0, 0.5, 0.2458], ["Al", "8n", 0, 0.1686, 0.2473]], "relaxed_in": "r²SCAN", "starting_structure": "a calculated one from the Alexandria database"}, "ground_state": {"method": "r²SCAN", "program": "dft", "energy_above_hull_meV_per_atom": 6, "magnetic_order": "none"}, "notes_on_the_results": {"notes": ["The plasma frequency is 6.39 eV along a, 6.35 along c and 5.91 along b, with a root mean square of 6.22. On their own k-mesh, these sums have 0.34 states per eV and atom at the Fermi level.", "The resistivity times λ is 9.19 × 10⁻¹⁶ Ω m² along a, 9.26 along c and 10.3 along b, with a harmonic mean of 9.56."]}, "run_times": {"this_property": ["r²SCAN single point with band energies, 8 runs (12 atoms, 320 k-points): from 8 s (bands at 102 k-points) to 18 s (bands at 630 k-points) on 16 vCPUs (AMD EPYC), summing to 1.8 min.", "BoltzTraP2, band interpolation and Boltzmann transport, 4 runs (12 atoms, 6 bands): from 8 s (102 irreducible k-points) to 20 s (1,632 irreducible k-points) on 4 vCPUs (AMD EPYC), summing to 50 s.", "Together these used 31 vCPU-minutes."]}}